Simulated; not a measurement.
{"formula": "Cs2Cu2PuO6", "space_group": "C2/m", "property": "orbital make-up of the electronic states", "method": {"name": "r²SCAN+U (U = 3 eV on Cu), with Löwdin's projections of the states", "program": "our DFT code", "known_error": "In our tests on eleven compounds of Cr to Ni, VASP's U, which acts on other orbitals than our DFT code's, gave the d states 1 to 9 points more of the valence edge, in one made the lowest empty state another band's, and moved the d states' centre up by up to 0.4 eV and the anion's p down by up to 0.6 in the five where those were compared, while another choice of orbitals often changes a share by 10 to 60% of itself."}, "notes": ["Our DFT code projects the states on free atoms' orbitals, made orthogonal by Löwdin's method, and our own script averages over energy, so counts and shares are approximate.", "A shell's centre is the mean energy of the middle 80% of its filled states, over all its element's atoms, and its marks are the means around their 10% and 90% points. Its count includes its share of the bonds, so a formally empty shell has one too.", "What a shell has below the lowest energy that is counted, as in the 2s bands of N, O and F, is left out, so its count can be short.", "Energies are from the Fermi level, and states are counted down to −12 eV, or −17 for Cs 5p. A shell may have gaps between its marks, so its centre is a mean and needn't be a level. Weight in a distant band can pull a mark far out, and the centre too.", "The U lowers the filled states of the shell that it acts on and raises the empty ones, so these figures depend on its size.", "In reality the 5f states of Pu are much changed by spin–orbit coupling and by correlation, which are left out, so their figures are only a rough guide.", "Densities of states are of both spins, and are converged to about 5%, except beside narrow peaks and in dips. Those at the Fermi level are averaged over about 0.1 eV, so beside a steep edge they take in its tail.", "The empty d shell of Cs isn't projected on, though those of Ca, Sr and Ba are. So the other atoms' figures take in part of that weight, and can read up to about a fifth higher than they would beside one of those three.", "The rest of the states lies in shells that aren't named, such as most elements' outer s, or in no orbital, as between the atoms. Most metals' empty p shells aren't projected on, so their neighbours' counts and shares take in part of that weight.", "The d shell of Pu is wide enough to take in part of the neighbours' states, so its weight in the filled states and at the Fermi level can be too high.", "These states are calculated without spin–orbit coupling, which would split Cs 5p.", "The remaining notes are on the crystal's structure and ground state.", "A partly filled 5f shell has several states in r²SCAN, and a calculation can end in one that is up to 0.1 eV per atom above the lowest, with another gap and another ranking of the magnetic orders.", "r²SCAN puts the filled 5f levels of plutonium too high and the empty ones too low, which can close a gap, and then makes its magnetic order unreliable.", "r²SCAN+U can choose the wrong magnetic order, or give one to a crystal that really has none.", "With a U, an order of the d orbitals can distort a crystal far more than it really does."], "caution": "The crystal's structure or ground state is in some doubt; see the notes after the results.", "structure": {"cell": {"a": 10.252, "b": 6.153, "c": 7.039, "beta": 117.55}, "sites": [["Cs", "4i", 0.2136, 0, 0.6403], ["Cu", "4i", 0.4037, 0, 0.1846], ["Pu", "2a", 0, 0, 0], ["O", "4i", 0.2198, 0, 0.1837], ["O", "8j", 0.014, 0.2276, 0.8006]], "relaxed_in": "r²SCAN+U (U = 3 eV on Cu)", "starting_structure": "a calculated one from the Alexandria database"}, "values": {"filled_shells": {"Cs 5p": {"electrons_per_atom": 5.9, "centre_eV": -7.76, "lower_mark_eV": -8.2, "upper_mark_eV": -6.5}, "Cu 3d": {"electrons_per_atom": 9.4, "centre_eV": -3.18, "lower_mark_eV": -5.0, "upper_mark_eV": -1.2}, "Pu 6d": {"electrons_per_atom": 1.7, "centre_eV": -4.31, "lower_mark_eV": -7.0, "upper_mark_eV": -2.3}, "Pu 5f": {"electrons_per_atom": 4.8, "centre_eV": -2.4, "lower_mark_eV": -4.4, "upper_mark_eV": -0.9}, "O 2p": {"electrons_per_atom": 4.8, "centre_eV": -3.18, "lower_mark_eV": -5.3, "upper_mark_eV": -1.1}}, "states_at_the_fermi_level_per_eV_per_atom": 0.045, "mean_states_per_eV_per_atom_in_ranges_from_the_fermi_level": {"−1.5 to 0 eV": 0.58, "−0.3 to 0 eV": 0.21, "0 to 0.3 eV": 0.084, "0 to 1.5 eV": 0.41}, "shares_at_the_fermi_level_percent": {"Cu 3d": 50, "O 2p": 29, "Pu 5f": 15, "Pu 6d": 2, "the rest": 5}, "states_at_the_fermi_level_per_eV_per_atom_of_its_element": {"Cu 3d": 0.12, "Pu 6d": 0.008, "Pu 5f": 0.075, "O 2p": 0.024}}, "ground_state": {"method": "r²SCAN+U", "program": "our DFT code", "energy_above_hull_meV_per_atom": 135, "magnetic_order": "ferrimagnetic", "kind_of_order_is_decided_in_this_method": false}, "notes_on_the_results": {"notes": ["Within 1.5 eV of the Fermi level the density of states, per eV and atom and averaged over about 0.1 eV, is highest (1.35) at −1.40 eV. Within 1.5 eV of the Fermi level it is lowest (0.020) at +0.60 eV.", "The remaining notes are on the crystal's structure and ground state.", "The crystal's relaxation began in space group R-3m with 11 atoms in the primitive cell, and didn't keep that symmetry.", "The ground state's moments on plutonium are the spins alone, without the orbital moments that spin–orbit coupling brings. The real moments on plutonium, and their order, may be quite different, or they may vanish.", "The electrons with a U may settle in several states, and this is the lowest that a search found in this cell.", "The crystal comes out as a metal with its U, which suits insulators: a U favours moments, and an order of charges or orbitals that would open a gap can be missed."]}, "run_times": {"this_property": ["Our DFT code, r²SCAN+U single point with density of states (11 atoms, 294 k-points, 1,859-point k-mesh for the density of states, spin-polarised): 2.2 min on 16 vCPUs (Intel Xeon)."]}}